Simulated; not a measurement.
{"formula": "La3CuSnSe7", "space_group": "P6_3", "property": "lattice thermal conductivity", "of": {"temperature_K": 300}, "method": {"name": "the phonons' Boltzmann equation with three-phonon, four-phonon and isotope scattering, and wave-like tunnelling between branches, on forces from r²SCAN+rVV10", "program": "The DFT code, phono3py 4.13 and FourPhonon 1.3, with our own scripts for the force constants", "known_error": "In our test of r²SCAN near 300 K on 44 crystals that are bonded in three dimensions, it lay typically 13% above single crystals' measured values and 50% above polycrystals', and one in ten was off by a factor of 2."}, "notes": ["The crystal is taken as perfectly ordered, and any mixing of its elements on one kind of site, as in a solid solution, would usually lower the conductivity, and greatly if their masses differ widely.", "The conductivity is a mean over directions, for the perfect lattice as it is at 0 K, whether or not that survives to this temperature.", "The force constants were fitted to the forces in 58 randomly displaced supercells, with Born charges found by perturbation theory with r²SCAN.", "The strongest bonds set the cubic forces' share, which says little of a loosely held atom.", "The carriers' medians are weighted by the heat that each mode carries, and that of the free path needn't be the product of the other two. These medians follow whichever modes still carry the heat, so more scattering can raise them.", "Branches are counted from the lowest at each wavevector.", "The phonons' mesh has 275 wavevectors, and a listed mode's share of the heat is that of all its equivalent wavevectors together. The modes nearest Γ also stand for the longer waves that the mesh misses, so their shares, and those of the lowest frequencies, depend on the mesh.", "Tunnelling between branches is in the conductivity, and is left out of the shares of the heat and of the medians.", "An element's sites are numbered in the order in which the structure lists them.", "Wavevectors q are in the reciprocal axes of the conventional cell.", "The values leave out spin–orbit coupling.", "The remaining notes are on the crystal's structure and ground state.", "r²SCAN+rVV10 puts Cu's and Ag's filled d levels too high, so such a compound's gap is typically 0.6 to 1.1 eV too narrow, and can close."], "structure": {"cell": {"a": 10.719, "c": 6.313}, "sites": [["La", "6c", 0.1372, 0.3561, 0], ["Cu", "2a", 0, 0, 0.4624], ["Sn", "2b", "1/3", "2/3", 0.5805], ["Se", "2b", "1/3", "2/3", 0.1865], ["Se", "6c", 0.0858, 0.5702, 0.7452], ["Se", "6c", 0.099, 0.2532, 0.475]], "relaxed_in": "r²SCAN+rVV10", "starting_structure": "a calculated one from the Materials Project"}, "values": {"conductivity_W_per_m_K": 1.2, "conductivity_by_axis_W_per_m_K": {"a": 1.2, "b": 1.2, "c": 1.4}, "isotopically_pure_conductivity_W_per_m_K": 1.3, "conductivity_in_100_nm_grains_W_per_m_K": 0.89, "conductivity_by_axis_within_one_100_nm_grain_W_per_m_K": {"a": 0.83, "b": 0.83, "c": 0.99}, "frequency_below_which_heat_is_carried_in_100_nm_grains_cm-1": {"50%": 33, "90%": 93}, "percent_of_heat_by_the_lowest_three_branches_in_100_nm_grains": 71, "lattice_thermal_diffusivity_mm2_per_s": 0.81, "isochoric_heat_capacity_MJ_per_m3_K": 1.52, "heat_carriers": {"median_free_path_nm": 44, "median_speed_km_per_s": 2.0, "median_lifetime_ps": 19, "percent_of_heat_capacity_that_carries_half_the_heat": 0.4}, "frequency_below_which_heat_is_carried_cm-1": {"50%": 29, "90%": 72}, "percent_of_heat_by_frequency_cm-1": {"0 to 20": 29, "20 to 40": 44, "40 to 60": 14, "60 to 80": 4, "80 to 100": 3, "100 to 120": 2, "over 120": 4}, "percent_of_heat_by_branch": {"1": 24, "2": 32, "3": 24, "4": 3, "5": 2, "6": 1, "7 to 72": 14}, "modes_that_carry_the_most_heat": [{"branch": 3, "at": "q = (1/5, 0, 1/11)", "equivalent_wavevectors": 12, "frequency_cm-1": 33, "speed_km_per_s": 3.4, "lifetime_ps": 19, "percent_of_heat": 9.7}, {"branch": 3, "at": "q = (1/5, 0, 0)", "equivalent_wavevectors": 6, "frequency_cm-1": 28, "speed_km_per_s": 3.4, "lifetime_ps": 24, "percent_of_heat": 7.4}, {"branch": 2, "at": "q = (1/5, 0, 1/11)", "equivalent_wavevectors": 12, "frequency_cm-1": 19, "speed_km_per_s": 2.1, "lifetime_ps": 36, "percent_of_heat": 6.8}, {"branch": 1, "at": "q = (1/5, 0, 0)", "equivalent_wavevectors": 6, "frequency_cm-1": 16, "speed_km_per_s": 2.1, "lifetime_ps": 48, "percent_of_heat": 6.0}, {"branch": 2, "at": "q = (1/5, 0, 0)", "equivalent_wavevectors": 6, "frequency_cm-1": 16, "speed_km_per_s": 2.1, "lifetime_ps": 41, "percent_of_heat": 4.9}, {"branch": 1, "at": "q = (1/5, 0, 1/11)", "equivalent_wavevectors": 12, "frequency_cm-1": 17, "speed_km_per_s": 1.9, "lifetime_ps": 25, "percent_of_heat": 3.7}, {"branch": 2, "at": "q = (1/5, 0, 2/11)", "equivalent_wavevectors": 12, "frequency_cm-1": 26, "speed_km_per_s": 2.0, "lifetime_ps": 22, "percent_of_heat": 2.9}, {"branch": 2, "at": "q = (0, 0, 1/11)", "equivalent_wavevectors": 2, "frequency_cm-1": 11, "speed_km_per_s": 2.2, "lifetime_ps": 99, "percent_of_heat": 2.7}], "heat_capacity_weighted_anharmonic_linewidth_percent_of_frequency": 1.9, "cubic_forces_at_classical_thermal_displacements_percent_of_harmonic": 19, "four_phonon_percent_of_heat_carrying_phonons_scattering": 5, "tunnelling_percent_of_conductivity": 13}, "ground_state": {"method": "r²SCAN+rVV10", "program": "dft", "energy_above_hull_meV_per_atom": 0, "magnetic_order": "none"}, "notes_on_the_results": {"notes": ["The conductivity would be 5% higher without four-phonon scattering, and unchanged in the relaxation-time approximation.", "Our own correction for the longest sound waves, which phono3py's mesh samples poorly, gives 16% of the conductivity.", "The grains' walls are taken to scatter every phonon. The conductivity in grains includes 0.16 W/(m K) of tunnelling, which was calculated again with the walls' scattering added to the modes' widths. The values by axis within one grain include tunnelling.", "Tunnelling isn't calculated again for the mean values without four-phonon scattering and with one isotope of each element, but is held at 0.16 W/(m K).", "By the fitted force constants, the lowest optical mode at Γ is 39 cm⁻¹, moving the atoms mostly perpendicular to c, with 61% of its kinetic energy on La and 35% on Se (22% on Se3 and 12% on Se2); and the lowest mode of the waves that double the cell, at M, is 33 cm⁻¹, moving the atoms mostly perpendicular to c, with 46% of its kinetic energy on La, 40% on Se (22% on Se2 and 15% on Se3) and 13% on Sn. Under 40 cm⁻¹ the fit can be off by tens of cm⁻¹, and can hide a weak instability. A mode can be low because its atoms are heavy, so these shares needn't show which atom is held most loosely.", "A separate calculation of its harmonic spectrum, by frozen waves, found no imaginary mode at its own wavevectors."]}, "run_times": {"this_property": ["Drawing of randomly displaced supercells: 2 s on 4 vCPUs (AMD EPYC).", "r²SCAN+rVV10 single point, 62 runs: from 16 s (96 atoms, 2 k-points) to 1.8 min (120 atoms, 2×2×2 k-mesh) on 16 vCPUs (AMD EPYC), summing to 45 min.", "r²SCAN DFPT permittivity and Born charges with their ground state (24 atoms, 45 k-points, further k-points of its own for the field's response): 12 min on 4 vCPUs (Intel Xeon Platinum 8259CL).", "phono3py and FourPhonon, phonon Boltzmann transport with three-phonon scattering and randomly sampled four-phonon processes, after a fit of force constants to given forces (24 atoms, 275 three-phonon q-points): 3.9 min on 16 vCPUs (AMD EPYC).", "Together these used 14 vCPU-hours."]}}